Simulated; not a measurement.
{"formula": "C7H6FNS", "space_group": "P-1", "property": "electric field gradients and quadrupole couplings", "method": {"name": "r²SCAN+rVV10", "program": "dft", "known_error": "In our tests on 74 crystals, 83 quadrupole couplings of various elements lay typically 10% from the measured ones, and within 25% four times in five, though small ones can be far off."}, "notes": ["The gradients are for atoms at rest. Vzz is the tensor's principal value of largest size. A coupling is the size of eQVzz/h, for the isotope's tabulated quadrupole moment Q (Stone, IAEA, INDC(NDS)-0833, 2021). A site's number counts its element's sites in the structure's order.", "Our tests had no ²H, and no ¹⁴N in a molecule. Where water or a CH₃, NH₃ or NH₄ group turns, a measured coupling is an average, and can be far smaller.", "The remaining notes are on the crystal's structure and ground state.", "In a crystal of molecules, the gap in r²SCAN+rVV10 was typically 35 to 45% narrower than by G₀W₀ in our tests."], "caution": "Some of these results are doubtful; see the notes after them.", "values": {"sites": {"C1": {"Vzz_1e21_V_per_m2": 1.9, "asymmetry": 0.71}, "C2": {"Vzz_1e21_V_per_m2": 2.19, "asymmetry": 0.22}, "C3": {"Vzz_1e21_V_per_m2": 3.68, "asymmetry": 0.32}, "C4": {"Vzz_1e21_V_per_m2": 3.2, "asymmetry": 0.09}, "C5": {"Vzz_1e21_V_per_m2": -4.64, "asymmetry": 0.72}, "C6": {"Vzz_1e21_V_per_m2": 3.34, "asymmetry": 0.08}, "C7": {"Vzz_1e21_V_per_m2": 2.29, "asymmetry": 0.25}, "C8": {"Vzz_1e21_V_per_m2": 2.28, "asymmetry": 0.2}, "C9": {"Vzz_1e21_V_per_m2": 3.09, "asymmetry": 0.09}, "C10": {"Vzz_1e21_V_per_m2": -4.61, "asymmetry": 0.69}, "C11": {"Vzz_1e21_V_per_m2": 3.39, "asymmetry": 0.12}, "C12": {"Vzz_1e21_V_per_m2": 3.65, "asymmetry": 0.34}, "C13": {"Vzz_1e21_V_per_m2": 1.93, "asymmetry": 0.73}, "C14": {"Vzz_1e21_V_per_m2": 2.26, "asymmetry": 0.26}, "H1": {"Vzz_1e21_V_per_m2": 3.43, "asymmetry": 0.17, "isotope": "2H", "quadrupole_coupling_size_MHz": 0.237, "highest_NQR_line_MHz": 0.187}, "H2": {"Vzz_1e21_V_per_m2": 2.88, "asymmetry": 0.06, "isotope": "2H", "quadrupole_coupling_size_MHz": 0.199, "highest_NQR_line_MHz": 0.152}, "H3": {"Vzz_1e21_V_per_m2": 2.88, "asymmetry": 0.06, "isotope": "2H", "quadrupole_coupling_size_MHz": 0.199, "highest_NQR_line_MHz": 0.153}, "H4": {"Vzz_1e21_V_per_m2": 3.05, "asymmetry": 0.17, "isotope": "2H", "quadrupole_coupling_size_MHz": 0.211, "highest_NQR_line_MHz": 0.167}, "H5": {"Vzz_1e21_V_per_m2": 2.74, "asymmetry": 0.09, "isotope": "2H", "quadrupole_coupling_size_MHz": 0.189, "highest_NQR_line_MHz": 0.146}, "H6": {"Vzz_1e21_V_per_m2": 2.68, "asymmetry": 0.07, "isotope": "2H", "quadrupole_coupling_size_MHz": 0.185, "highest_NQR_line_MHz": 0.142}, "H7": {"Vzz_1e21_V_per_m2": 2.89, "asymmetry": 0.04, "isotope": "2H", "quadrupole_coupling_size_MHz": 0.199, "highest_NQR_line_MHz": 0.152}, "H8": {"Vzz_1e21_V_per_m2": 2.83, "asymmetry": 0.04, "isotope": "2H", "quadrupole_coupling_size_MHz": 0.196, "highest_NQR_line_MHz": 0.149}, "H9": {"Vzz_1e21_V_per_m2": 2.89, "asymmetry": 0.06, "isotope": "2H", "quadrupole_coupling_size_MHz": 0.2, "highest_NQR_line_MHz": 0.153}, "H10": {"Vzz_1e21_V_per_m2": 3.15, "asymmetry": 0.18, "isotope": "2H", "quadrupole_coupling_size_MHz": 0.218, "highest_NQR_line_MHz": 0.173}, "H11": {"Vzz_1e21_V_per_m2": 2.87, "asymmetry": 0.06, "isotope": "2H", "quadrupole_coupling_size_MHz": 0.199, "highest_NQR_line_MHz": 0.152}, "H12": {"Vzz_1e21_V_per_m2": 3.55, "asymmetry": 0.16, "isotope": "2H", "quadrupole_coupling_size_MHz": 0.245, "highest_NQR_line_MHz": 0.193}, "N1": {"Vzz_1e21_V_per_m2": -5.32, "asymmetry": 0.4, "Vzz_axis": "at 89° to the line to its nearest atom, an H", "isotope": "14N", "quadrupole_coupling_size_MHz": 2.63, "highest_NQR_line_MHz": 2.24}, "N2": {"Vzz_1e21_V_per_m2": -5.49, "asymmetry": 0.37, "Vzz_axis": "at 88° to the line to its nearest atom, an H", "isotope": "14N", "quadrupole_coupling_size_MHz": 2.71, "highest_NQR_line_MHz": 2.29}, "S1": {"Vzz_1e21_V_per_m2": 18.6, "asymmetry": 0.91, "isotope": "33S", "quadrupole_coupling_size_MHz": 31.3, "highest_NQR_line_MHz": 17.7}, "S2": {"Vzz_1e21_V_per_m2": 18.8, "asymmetry": 0.86, "isotope": "33S", "quadrupole_coupling_size_MHz": 31.5, "highest_NQR_line_MHz": 17.6}, "F1": {"Vzz_1e21_V_per_m2": 27.2, "asymmetry": 0.22}, "F2": {"Vzz_1e21_V_per_m2": 27.3, "asymmetry": 0.2}}}, "structure": {"cell": {"a": 3.832, "b": 10.817, "c": 15.825, "alpha": 94.52, "beta": 96.68, "gamma": 89.35}, "sites": [["C", "2i", 0.0159, 0.1865, 0.2841], ["C", "2i", 0.0388, 0.9502, 0.8457], ["C", "2i", 0.0537, 0.7841, 0.6265], ["C", "2i", 0.093, 0.926, 0.7608], ["C", "2i", 0.1291, 0.1385, 0.1154], ["C", "2i", 0.1836, 0.2733, 0.2419], ["C", "2i", 0.2428, 0.2502, 0.1575], ["C", "2i", 0.2487, 0.452, 0.8493], ["C", "2i", 0.3127, 0.425, 0.7653], ["C", "2i", 0.3531, 0.3672, 0.9083], ["C", "2i", 0.4237, 0.7697, 0.1974], ["C", "2i", 0.4495, 0.7172, 0.3481], ["C", "2i", 0.4756, 0.3134, 0.7408], ["C", "2i", 0.4802, 0.7431, 0.113], ["H", "2i", 0.1257, 0.9671, 0.6074], ["H", "2i", 0.1278, 0.0355, 0.8817], ["H", "2i", 0.1143, 0.5361, 0.8691], ["H", "2i", 0.193, 0.8616, 0.522], ["H", "2i", 0.2324, 0.9944, 0.731], ["H", "2i", 0.2234, 0.4901, 0.7183], ["H", "2i", 0.2727, 0.3592, 0.2771], ["H", "2i", 0.2945, 0.855, 0.2168], ["H", "2i", 0.38, 0.3156, 0.125], ["H", "2i", 0.3594, 0.6401, 0.4568], ["H", "2i", 0.3968, 0.8057, 0.0644], ["H", "2i", 0.4336, 0.5339, 0.3733], ["N", "2i", 0.1266, 0.8777, 0.5827], ["N", "2i", 0.4198, 0.6238, 0.3958], ["S", "2i", 0.0499, 0.637, 0.5826], ["S", "2i", 0.403, 0.865, 0.387], ["F", "2i", 0.1886, 0.1147, 0.0333], ["F", "2i", 0.2859, 0.3925, 0.9895]], "relaxed_in": "r²SCAN+rVV10", "starting_structure": "a measured one from the Crystallography Open Database"}, "ground_state": {"method": "r²SCAN+rVV10", "program": "dft", "energy_above_hull_meV_per_atom": 233, "magnetic_order": "none"}, "notes_on_the_results": {"notes": ["By Löwdin's projections, N1's p orbital along the axis of Vzz holds 1.56 electrons, and the two across it 1.29 each on average; N2's p orbital along the axis of Vzz holds 1.56 electrons, and the two across it 1.29 each on average. These counts move charge from anions to cations, so they compare only between sites with like neighbours, and to about 0.03 electron. In our tests such counts followed large changes of a gradient, but not always those of about 10%.", "Where the asymmetry is near 1, Vzz's sign and axis say little.", "The remaining notes are on the crystal's structure and ground state.", "Its volume ends 8% smaller than in the measured structure from which it began. The calculation leaves out thermal and zero-point expansion."]}, "run_times": {"this_property": ["r²SCAN+rVV10 single point with electric field gradients (64 atoms, 64 k-points): 32 s on 16 vCPUs (AMD EPYC).", "r²SCAN+rVV10 single point (64 atoms, 64 k-points): 51 s on 16 vCPUs (AMD EPYC).", "Together these used 22 vCPU-minutes."]}}